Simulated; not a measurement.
{"formula": "SrCl2·6H2O", "space_group": "P321", "property": "electronic permittivity and Born charges", "method": {"name": "HSE06 perturbation theory, with the ions held, on the structure from r²SCAN+rVV10", "program": "dft", "known_error": "In our tests of HSE06 on 19 crystals without moments, the electronic permittivity was typically 2% from the measured one, and at worst 35% too low, but no tested crystal was molecular or hydrogen-bonded."}, "notes": ["The indices and the reflectance, at normal incidence, hold well below the gap and above the vibrations, and the polarisability is by Clausius and Mossotti's relation. A single permittivity is a mean over directions, and the single index and the reflectance follow from the mean electronic permittivity. The principal indices are listed lowest first, and the birefringence is their spread.", "Tensors have x along a and y in the plane of a and b, and a Born tensor is that of the atom at its site's listed position, with a row for each direction of the field. An element's sites are numbered in the structure's order.", "The structure's stability wasn't tested in HSE06.", "The remaining notes are on the crystal's structure and ground state.", "The gap in r²SCAN+rVV10 is typically 20 to 30% too narrow, by our tests."], "structure": {"cell": {"a": 7.886, "c": 4.013}, "sites": [["Sr", "1a", 0, 0, 0], ["O", "3e", 0.3245, 0, 0], ["O", "3f", 0.7768, 0, 0.5], ["H", "6g", 0.0981, 0.4472, 0.0998], ["H", "6g", 0.1129, 0.7576, 0.5185], ["Cl", "2d", "1/3", "2/3", 0.4273]], "relaxed_in": "r²SCAN+rVV10", "starting_structure": "a measured one from the Crystallography Open Database"}, "values": {"electronic_permittivity": 2.32, "refractive_index": 1.52, "principal_refractive_indices": [1.488, 1.541, 1.541], "birefringence": 0.053, "reflectance_below_the_gap": 0.043, "electronic_polarisability_Å3_per_formula_unit": 15.8, "electronic_permittivity_tensor": [[2.37, 0, 0], [0, 2.37, 0], [0, 0, 2.21]], "born_charges_e": [{"site": "Sr", "mean": 2.45, "tensor": [[2.48, 0, 0], [0, 2.48, 0], [0, 0, 2.4]]}, {"site": "O1", "mean": -1.08, "tensor": [[-0.95, 0, 0], [0, -1.24, 0.2], [0, 0.19, -1.05]]}, {"site": "O2", "mean": -1.11, "tensor": [[-1.12, 0, 0], [0, -1.25, -0.01], [0, -0.1, -0.96]]}, {"site": "H1", "mean": 0.53, "tensor": [[0.41, 0.3, 0.14], [0.29, 0.6, 0.25], [0.12, 0.24, 0.58]]}, {"site": "H2", "mean": 0.55, "tensor": [[1.0, -0.08, -0.06], [-0.11, 0.31, 0.03], [-0.13, 0.05, 0.35]]}, {"site": "Cl", "mean": -1.2, "tensor": [[-1.32, 0.04, 0], [-0.04, -1.32, 0], [0, 0, -0.95]]}]}, "measured": ["The measured refractive index is 1.487, for light polarised along c, by oil immersion, on grains (Swanson et al., NBS Circular 539, 1955).", "The measured refractive index is 1.536, for light polarised in the basal plane, by oil immersion, on grains (Swanson et al., NBS Circular 539, 1955).", "An index that is measured with visible or near-infrared light lies above its long-wavelength limit, and the more so the nearer the light is to the gap.", "Measured: refractive index 1.5364 (at 589 nm)."], "ground_state": {"method": "r²SCAN+rVV10", "program": "dft", "energy_above_hull_meV_per_atom": 0, "magnetic_order": "none"}, "run_times": {"this_property": ["HSE06 single point (21 atoms, 16 k-points): 12 s on 16 vCPUs (AMD EPYC).", "HSE06 DFPT permittivity and Born charges with their ground state (21 atoms, 16 k-points, further k-points of its own for the field's response): 37 s on 16 vCPUs (AMD EPYC).", "Together these used 13 vCPU-minutes."]}}